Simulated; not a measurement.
{"subject": "Segregation of Ru in place of Al to the Σ5 (210)[001] symmetric tilt boundary of Al3Sc (L12)", "series": ["Guests in place of Al at the Σ5 (210)[001] symmetric tilt boundary of Al3Sc (L12), in which the guest changes", "Ru in place of Al at the grain boundaries of Al3Sc (L12), in which the boundary changes"], "method": "Plane-wave PAW r²SCAN, at a cutoff of 450 eV, with no spin–orbit coupling, zero-point energy or entropy. The periodic cell has 168 sites and one guest for every 1.12 nm² of the boundary, 9.1 Å from its images. Its size is fixed, and its second boundary, whose atoms are held, is 13.2 Å away. The learned potential PET-MAD proposed forms at the boundary from 52 starts. r²SCAN relaxed 6 of those forms, mostly the likeliest to be lowest. The perfect crystal, in a cell of 108 sites, was searched likewise. Throughout, the perfect crystal included, the guest replaces one Al atom. It may prefer another sort of site, which isn't compared here. A guest beside a vacancy wasn't tried, and a large one may lie lower there. Relaxations ran to 0.015 eV/Å, looser than the program's default, on 3 k-points with a Gaussian smearing of 0.25 eV. Each energy is a single point on 18 k-points, at a smearing of 0.15 eV, with a search for lower electronic states, extrapolated to no smearing. In those the program solves a few k-points and interpolates to the rest, which isn't its default, and the search's trials take a coarser mesh. The other cells' meshes are about as dense. The other methods are such single points on r²SCAN's lowest structures, scaled to their own volume of Al3Sc: PBEsol (360 eV, lengths × 0.9961) and RPBE (360 eV, lengths × 1.0128). Neighbours are an element's atoms up to 1.25 times as far as its nearest. A Bader charge is left out where the program warned that the basins are ill-defined. A segregation energy is a form's energy less that of the guest's lowest form in the perfect crystal, so a negative one means that the boundary binds it. Whether the guest would dissolve or precipitate isn't tested.", "known_errors": "In our tests on 6 cases in conducting compounds, twice the area moved the lowest segregation energy by 0.03 eV on average (3% of the mean size, and at most 0.05 eV), and the change in the work of separation by 0.02 eV on average (2% of the mean size, and at most 0.03 eV). Harder searches on other potentials found a form over 0.05 eV lower, in the bulk or at the boundary, in 1 of 20 random cases, and on the faces in 1 of 20. The wider cells were of NiAl, RuAl and TiN, the searches were in those, ZrN and TaN, and neither had a silicide or an antisite.", "lab_check": "Too few measurements could be compared to pass or fail our segregation energies in conducting compounds. Against the only one, a loosely measured free energy in NiAl, r²SCAN bound the guest too strongly, by 438% of the measured size.", "clean_boundary": {"method": "r²SCAN", "crystal": "L12", "sigma": 5, "disorientation_deg": 36.87, "energy_J_m2": 0.9, "excess_volume_A": 0.41, "work_of_separation_J_m2": 2.28, "roomiest_hole_radius_A": 2.34, "roomiest_hole_radius_in_the_bulk_A": 2.04, "repeat_in_coincidence_cells": 1, "found_by": "A search of 1,721 trials on interatomic potentials, ranked by the learned PET-MAD, varied the grains' slide, the boundary's number of atoms and its repeat, at the crystal's composition. r²SCAN relaxed the lowest candidates, and this is the lowest of those that ended soundly, or the simplest that ties with it. Another form lies within 3% of its energy."}, "in_the_perfect_crystal": [{"form": "in place of Al", "r²SCAN": {"site_without_the_guest": {"neighbours": "4 Sc at a mean 2.89 Å and 8 Al at a mean 2.89 Å", "Voronoi_volume_A3": 17.1}, "guest_to_neighbours_A": {"Al": [2.76, 2.76, 2.76, 2.76, 2.76, 2.76, 2.76, 2.76], "Sc": [2.93, 2.93, 2.93, 2.93]}, "guest_Voronoi_volume_A3": 15.7, "largest_move_of_the_host_A": 0.13, "guest_Bader_charge_e": -2.48}}], "at_the_boundary": [{"form": "in place of Al, 0.2 Å from the plane (the roomiest site)", "such_places_per_nm2": 5.36, "r²SCAN": {"site_without_the_guest": {"neighbours": "6 Al at a mean 2.71 Å and 4 Sc at a mean 3.19 Å", "Voronoi_volume_A3": 18.8}, "guest_to_neighbours_A": {"Al": [2.44, 2.46, 2.54, 2.61, 2.61, 2.62], "Sc": [3.0, 3.0, 3.43, 3.44]}, "guest_Voronoi_volume_A3": 16.7, "largest_move_of_the_host_A": 0.27, "segregation_energy_eV": -0.97}}, {"form": "in place of Al, 1.9 Å from the plane", "such_places_per_nm2": 5.36, "r²SCAN": {"site_without_the_guest": {"neighbours": "8 Al at a mean 2.85 Å and 4 Sc at a mean 3.06 Å", "Voronoi_volume_A3": 17.5}, "guest_to_neighbours_A": {"Al": [2.53, 2.54, 2.6, 2.6, 2.68, 2.69, 2.79, 2.8], "Sc": [2.94, 2.95, 3.4, 3.41]}, "guest_Voronoi_volume_A3": 15.1, "largest_move_of_the_host_A": 0.45, "segregation_energy_eV": -0.95}}, {"form": "in place of Al, 2.9 Å from the plane", "such_places_per_nm2": 5.36, "r²SCAN": {"site_without_the_guest": {"neighbours": "8 Al at a mean 2.88 Å and 4 Sc at a mean 3.00 Å", "Voronoi_volume_A3": 17.5}, "guest_to_neighbours_A": {"Al": [2.61, 2.66, 2.72, 2.72, 2.75, 2.75, 2.78, 2.78], "Sc": [2.94, 2.94, 3.24, 3.24]}, "guest_Voronoi_volume_A3": 15.8, "largest_move_of_the_host_A": 0.26, "segregation_energy_eV": -0.4}}, {"form": "in place of Al, 3.8 Å from the plane (the tightest site)", "such_places_per_nm2": 5.36, "r²SCAN": {"site_without_the_guest": {"neighbours": "8 Al at a mean 2.86 Å and 4 Sc at a mean 2.94 Å", "Voronoi_volume_A3": 16.9}, "guest_to_neighbours_A": {"Al": [2.59, 2.59, 2.74, 2.74, 2.76, 2.76, 2.84, 2.84], "Sc": [2.91, 2.94, 2.98, 3.11]}, "guest_Voronoi_volume_A3": 15.6, "largest_move_of_the_host_A": 0.14, "segregation_energy_eV": -0.3}}, {"form": "in place of Al, 1.3 Å from the plane", "such_places_per_nm2": 5.36, "r²SCAN": {"site_without_the_guest": {"neighbours": "6 Al at a mean 2.77 Å and 4 Sc at a mean 2.91 Å", "Voronoi_volume_A3": 17.1}, "guest_to_neighbours_A": {"Al": [2.49, 2.61, 2.62, 2.67, 2.68, 2.92], "Sc": [2.79, 2.79, 2.92, 2.92]}, "guest_Voronoi_volume_A3": 15.7, "largest_move_of_the_host_A": 0.13, "segregation_energy_eV": -0.21}}, {"form": "in place of Al, 3.9 Å from the plane", "such_places_per_nm2": 5.36, "r²SCAN": {"site_without_the_guest": {"neighbours": "8 Al at a mean 2.90 Å and 4 Sc at a mean 2.88 Å", "Voronoi_volume_A3": 17.0}, "guest_to_neighbours_A": {"Al": [2.58, 2.75, 2.78, 2.78, 2.78, 2.79, 2.83, 2.83], "Sc": [2.91, 2.91, 2.97, 2.97]}, "guest_Voronoi_volume_A3": 15.8, "largest_move_of_the_host_A": 0.16, "segregation_energy_eV": -0.15}}], "lowest_form": {"segregation_energy_eV": {"r²SCAN": -0.97, "PBEsol": -0.88, "RPBE": -0.85}, "agreement": "The methods agree on the sign. In r²SCAN, PBEsol and RPBE the boundary binds the guest. They span 0.12 eV, or 12% of the largest."}, "cohesion": {"method": "The cell is parted at the weakest cut that was found for the clean boundary (others may be as weak) by 13 Å of vacuum, with a dipole correction, and relaxed. The change in the work of separation is the guest's energy on the faces less that in its lowest form at the boundary (Rice and Wang's measure), so a positive one strengthens it and a negative one embrittles it. This is ideal brittle parting, with no plasticity, and it matters only as far as the guest gathers there. r²SCAN relaxed 4 of the potential's forms on the faces.", "lab_check": "Too few measurements could be compared to pass or fail our changes to cohesion in conducting compounds. r²SCAN had the right sign for 0 of 2 guests that mechanical tests find to strengthen NiAl's boundaries, or for 2 of 2 with the guest left where the cut finds it. No other compound was checked.", "with_the_guest_in_its_lowest_form_on_or_just_under_either_face": {"form": "in place of Al, 1.8 Å beneath the outermost plane of a face that ends in Al", "r²SCAN": {"site_without_the_guest": {"neighbours": "8 Al at a mean 2.85 Å and 3 Sc at a mean 2.96 Å", "Voronoi_volume_A3": 18.5}, "guest_to_neighbours_A": {"Al": [2.59, 2.59, 2.66, 2.66, 2.78, 2.78, 2.81, 2.81], "Sc": [2.86, 2.9, 3.01]}, "guest_Voronoi_volume_A3": 15.9, "largest_move_of_the_host_A": 0.22, "guest_Bader_charge_e": -2.78, "change_in_work_function_eV": -0.08, "segregation_energy_eV": -0.12}, "change_in_work_of_separation_eV_per_guest": {"r²SCAN": 0.85, "PBEsol": 0.8, "RPBE": 0.8}, "at_this_coverage": {"r²SCAN": {"J_m2": 0.12, "percent_of_the_clean_work": 5.3}}, "agreement": "The methods agree on the sign. In r²SCAN, PBEsol and RPBE it raises the work of separation of the boundary. They span 0.05 eV, or 6% of the largest."}, "with_the_guest_left_where_that_cut_finds_it": {"form": "in place of Al, 0.4 Å beneath the outermost plane of a face that ends in Al, though open to the vacuum", "r²SCAN": {"site_without_the_guest": {"neighbours": "4 Al at a mean 2.77 Å and 2 Sc at a mean 2.89 Å"}, "guest_off_that_site_A": 0.37, "guest_to_neighbours_A": {"Al": [2.44, 2.56, 2.56, 2.56], "Sc": [2.67, 2.68]}, "largest_move_of_the_host_A": 0.18, "guest_Bader_charge_e": -2.76, "change_in_work_function_eV": -0.15, "segregation_energy_eV": 1.11}, "change_in_work_of_separation_eV_per_guest": {"r²SCAN": 2.08, "PBEsol": 2.02, "RPBE": 1.86}, "at_this_coverage": {"r²SCAN": {"J_m2": 0.3, "percent_of_the_clean_work": 13.0}}, "agreement": "The methods agree on the sign. In r²SCAN, PBEsol and RPBE it raises the work of this parting, which isn't the easiest. They span 0.22 eV, or 11% of the largest."}}, "structure": {"about": "The lowest form at the boundary, relaxed in r²SCAN, in Å, from the guest outwards. The boundary is normal to z.", "cell": [[12.26, 0.0, 0.0], [0.0, 9.138, 0.0], [0.0, 0.0, 26.415]], "atoms": "Ru 0.00 0.00 0.00; Al 0.00 1.98 1.43; Al 0.00 -0.89 2.30; Al 0.00 -2.38 -0.90; Al -1.97 -0.77 -1.53; Al 1.97 -0.77 -1.53; Al 0.00 0.90 -2.46; Sc 2.05 2.11 -0.58; Sc -2.05 2.11 -0.59; Sc -2.09 -2.48 1.13; Sc 2.09 -2.48 1.13; Sc -2.05 0.97 3.13; Sc 2.05 0.97 3.13; Al 0.00 -1.77 -3.59; Al -4.11 -0.08 0.08; Al 4.11 -0.08 0.08; Al 0.00 3.61 -2.02; Al 0.00 4.52 0.40; Al 0.00 -3.56 3.07; Al -2.03 3.74 2.13; Al 2.03 3.74 2.13; Al -4.10 2.05 1.50; Al 4.11 2.04 1.50; Al -2.01 -1.78 4.04; Al 2.02 -1.78 4.04; Al -4.06 -2.52 -1.00; Al 4.07 -2.53 -1.00; Al -4.09 -0.94 2.52; Sc -2.02 -3.60 -2.66; Al -4.06 0.94 -2.58; Sc 2.02 -3.60 -2.66; Al 4.10 -0.94 2.52; Al 4.07 0.94 -2.58; Al -2.03 2.74 -3.55; Sc -2.04 0.02 -4.48; Al 2.03 2.74 -3.55; Sc 2.04 0.02 -4.48; Al 0.00 2.80 4.06; Al 0.00 0.06 4.97; Al 0.00 1.85 -5.37; Al -4.07 -1.78 -3.61; Al 4.07 -1.78 -3.62; Al -4.08 3.62 -2.01; Al 4.08 3.63 -2.01; Al -4.11 4.50 0.44; Al 4.11 4.50 0.44; Al -4.09 -3.60 3.11; Al 4.09 -3.60 3.11; Al 0.00 -4.50 -4.53; Al -2.03 -2.70 -5.42; Al 2.03 -2.70 -5.42; Al 0.00 -0.88 -6.33; Al -6.13 -0.83 -1.65; Al -4.08 2.80 4.12; Al 4.09 2.80 4.12; Al 0.00 -2.69 5.88; Al -4.08 0.08 5.04; Al 4.09 0.08 5.04; Sc -6.13 2.10 -0.62; Al -2.03 1.88 5.91; Al 2.03 1.88 5.91; Sc -6.13 -2.46 1.12; Sc -6.13 0.98 3.20; Al -4.08 1.86 -5.38; Al 4.09 1.86 -5.38; Sc -2.03 -4.52 4.96; Sc 2.04 -4.52 4.97; Sc -2.03 -0.86 6.83; Sc 2.04 -0.86 6.83; Al -6.13 3.76 2.18; Al -2.04 0.94 -7.24; Al -6.13 -1.79 4.08; Al 2.05 0.94 -7.24; Al -4.08 -4.50 -4.54; Sc -6.13 0.03 -4.47; Al 4.08 -4.50 -4.54; Al -4.08 -0.88 -6.34; Al 4.09 -0.88 -6.34; Sc -6.13 -3.60 -2.67; Sc -2.04 3.69 -6.33; Sc 2.04 3.69 -6.33; Al -6.13 2.77 -3.57; Al -4.08 -2.68 5.88; Al 4.08 -2.68 5.88; Al 0.00 3.71 6.82; Al 0.00 0.97 7.78; Al 0.00 -3.62 -7.29; Al 0.00 2.76 -8.13; Al -6.13 -2.70 -5.43; Sc -2.04 -1.78 -8.20; Sc 2.05 -1.78 -8.20; Al -6.13 1.88 5.94; Al -2.04 -3.60 7.73; Al 2.04 -3.60 7.73; Al -4.08 3.71 6.83; Al 4.08 3.71 6.83; Al 0.00 -1.79 8.63; Al -4.08 0.97 7.79; Al 4.08 0.97 7.79; Al 0.00 0.03 -9.07; Al -4.08 -3.61 -7.29; Al 4.09 -3.61 -7.29; Sc -6.13 -4.52 4.99; Sc -6.13 -0.86 6.85; Sc -2.04 2.80 8.69; Sc 2.04 2.80 8.69; Al -4.08 2.76 -8.13; Al 4.09 2.76 -8.13; Al -6.13 0.95 -7.23; Sc -6.13 3.70 -6.34; Al -4.08 -1.79 8.63; Al 4.09 -1.79 8.63; Al -2.04 0.07 9.61; Al 2.04 0.07 9.61; Al -4.09 0.04 -9.07; Al 4.09 0.04 -9.07; Sc -2.04 1.86 -9.98; Sc 2.05 1.86 -9.98; Al -2.04 -4.51 -9.12; Al 2.04 -4.51 -9.12; Sc -6.13 -1.78 -8.20; Al 0.00 -2.70 -10.09; Al -6.13 -3.60 7.74; Al 0.00 -4.52 9.56; Al 0.00 1.87 10.58; Sc -6.13 2.80 8.70; Sc -2.04 -2.70 10.47; Sc 2.05 -2.70 10.47; Al -4.08 -2.70 -10.09; Al 4.09 -2.70 -10.09; Al 0.00 -0.80 11.20; Al -2.04 -0.89 -11.03; Al 2.05 -0.89 -11.03; Al 0.00 3.76 -10.70; Al -4.08 -4.52 9.56; Al 4.09 -4.52 9.56; Al -6.13 0.07 9.62; Al -4.08 1.87 10.58; Al 4.09 1.87 10.58; Al 0.00 0.85 -11.70; Sc -6.13 1.86 -9.97; Al -6.13 -4.51 -9.12; Al -4.08 -0.80 11.19; Al 4.09 -0.80 11.19; Al -4.08 3.76 -10.70; Al 4.09 3.76 -10.70; Al -2.04 3.68 11.53; Al 2.05 3.68 11.53; Al -4.08 0.85 -11.70; Al 4.09 0.85 -11.70; Sc -6.13 -2.70 10.47; Al -6.13 -0.89 -11.03; Al 0.00 -3.71 12.19; Sc -2.04 0.75 12.58; Sc 2.05 0.75 12.58; Sc -2.04 -3.82 -12.09; Sc 2.05 -3.82 -12.09; Al 0.00 -1.62 -12.74; Al -4.08 -3.71 12.19; Al 4.09 -3.71 12.19; Al -4.08 -1.62 -12.74; Al 4.09 -1.62 -12.74; Al 0.00 2.95 -13.18; Al -6.13 3.68 11.53; Sc -6.13 0.75 12.58; Sc -6.13 -3.82 -12.09; Al -4.08 2.95 -13.18; Al 4.09 2.95 -13.18"}, "run_times": ["relaxations with the learned potential PET-MAD, which propose the guest's sites, 3 runs (108 to 168 atoms): 48 to 419 s each on 16 vCPUs (AMD EPYC, Intel Xeon).", "r²SCAN relaxation, 16 runs (108 to 168 atoms): 72 to 428 s each on 8 vCPUs (AMD EPYC, Intel Xeon).", "r²SCAN single point, with a search for lower electronic states, in the DFT code, 2 runs (108 atoms): 221 to 447 s each on 8 vCPUs (AMD EPYC).", "PBEsol stresses of the perfect crystal, for its lattice, in the DFT code (4 atoms): 5 s on 16 vCPUs (AMD EPYC).", "PBEsol single point, with a search for lower electronic states, in the DFT code, 2 runs (108 atoms): 75 to 125 s each on 8 vCPUs (AMD EPYC).", "RPBE stresses of the perfect crystal, for its lattice, in the DFT code (4 atoms): 5 s on 16 vCPUs (AMD EPYC).", "RPBE single point, with a search for lower electronic states, in the DFT code, 2 runs (108 atoms): 100 to 113 s each on 8 vCPUs (AMD EPYC).", "r²SCAN single point, with a search for lower electronic states, in the DFT code, 7 runs (168 atoms): 28 to 49 s each on one H200.", "r²SCAN single point, with a search for lower electronic states, in the DFT code, 3 runs (168 atoms): 36 to 52 s each on one H100.", "PBEsol single point, with a search for lower electronic states, in the DFT code, 5 runs (168 atoms): 18 to 34 s each on one H200.", "RPBE single point, with a search for lower electronic states, in the DFT code, 4 runs (168 atoms): 20 to 31 s each on one H100.", "RPBE single point, with a search for lower electronic states, in the DFT code (168 atoms): 31 s on one H200."]}